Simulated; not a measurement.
{"formula": "Ba6Au3N2", "space_group": "I4/mmm", "property": "Bader charges", "method": {"name": "r²SCAN, with Bader's analysis of the density", "program": "our DFT code", "known_error": "In our tests on over 100 crystals, our DFT code's and VASP's mean charges of an element differed by 0.01 e in the median, and by about 0.3 e at most, in perchlorates, where our DFT code's match a calculation with all the electrons."}, "notes": ["Sites are numbered by element in the order of the structure's list, and are given only where an element's atoms differ by 0.05 e or more.", "A Bader charge is not an oxidation state: in a salt it's usually smaller, and in an alloy it also counts how the atoms share the space.", "Our own script averages the atoms' charges, and gives any maximum of the density on a bond between two like atoms of a non-metal or metalloid to those atoms.", "Electrons between the atoms, as in an electride, count as an atom's unless the density has a maximum there.", "The values leave out spin–orbit coupling."], "structure": {"cell": {"a": 5.22, "c": 27.168}, "sites": [["Ba", "4e", 0, 0, 0.3019], ["Ba", "8g", 0, 0.5, 0.0841], ["Au", "2a", 0, 0, 0], ["Au", "4e", 0, 0, 0.172], ["N", "4e", 0, 0, 0.3904]], "relaxed_in": "r²SCAN", "starting_structure": "a calculated one from the Alexandria database"}, "values": {"mean_charges_e": {"Ba": 1.23, "Au": -1.27, "N": -1.79}, "charges_of_unlike_sites_e": {"Ba1": 1.19, "Ba2": 1.25}, "mean_basin_volumes_Å3": {"Ba": 30.8, "Au": 47.3, "N": 21.7}}, "ground_state": {"method": "r²SCAN", "program": "our DFT code", "energy_above_hull_meV_per_atom": 87, "magnetic_order": "none"}, "run_times": {"this_property": ["Our DFT code, r²SCAN single point with Bader charges (11 atoms, 256 k-points): 56 s on 4 vCPUs (Intel Xeon)."]}}